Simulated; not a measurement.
{"formula": "Ti5Fe3", "space_group": "P4/mmm", "property": "orbital make-up of the electronic states", "method": {"name": "r²SCAN, with Löwdin's projections of the states", "program": "our DFT code", "known_error": "In our tests on 61 crystals, our DFT code and VASP agreed within 0.05 eV on a centre and 1 point on a share nine times in ten, but another choice of orbitals often changes a share by 10 to 60% of itself, and typically moves a centre by 0.1 eV, or by 0.3 for an early metal's d and 0.7 for a metal's p."}, "notes": ["Our DFT code projects the states on free atoms' orbitals, made orthogonal by Löwdin's method, and our own script averages over energy, so counts and shares are approximate.", "A shell's centre is the mean energy of the middle 80% of its filled states, over all its element's atoms, and its marks are the means around their 10% and 90% points. Its count includes its share of the bonds, so a formally empty shell has one too.", "Energies are from the Fermi level, and states are counted down to −12 eV, or −17 for Ti 3d. A shell may have gaps between its marks, so its centre is a mean and needn't be a level. Weight in a distant band can pull a mark far out, and the centre too.", "Densities of states are of both spins, and are converged to about 5%, except beside narrow peaks and in dips. Those at the Fermi level are averaged over about 0.1 eV, so beside a steep edge they take in its tail.", "The rest of the states lies in shells that aren't named, such as most elements' outer s, or in no orbital, as between the atoms. Most metals' empty p shells aren't projected on, so their neighbours' counts and shares take in part of that weight.", "The remaining notes are on the crystal's structure and ground state.", "r²SCAN puts the magnetic metals Cr, Fe and Co too low in energy beside many of their compounds, so one that has been made can seem unstable, most of all where that element is among its competing phases."], "caution": "The crystal's structure or ground state is in some doubt; see the notes after the results.", "structure": {"cell": {"a": 2.965, "c": 12.467}, "sites": [["Ti", "1a", 0, 0, 0], ["Ti", "2g", 0, 0, 0.2338], ["Ti", "2h", 0.5, 0.5, 0.3833], ["Fe", "1b", 0, 0, 0.5], ["Fe", "2h", 0.5, 0.5, 0.1174]], "relaxed_in": "r²SCAN", "starting_structure": "a calculated one from the Alexandria database"}, "values": {"filled_shells": {"Ti 3d": {"electrons_per_atom": 3.0, "centre_eV": -1.69, "lower_mark_eV": -3.3, "upper_mark_eV": -0.3}, "Fe 3d": {"electrons_per_atom": 7.0, "centre_eV": -1.85, "lower_mark_eV": -3.0, "upper_mark_eV": -0.9}}, "states_at_the_fermi_level_per_eV_per_atom": 0.72, "mean_states_per_eV_per_atom_in_ranges_from_the_fermi_level": {"−1.5 to 0 eV": 1.31, "−0.3 to 0 eV": 1.02, "0 to 0.3 eV": 0.59, "0 to 1.5 eV": 0.98}, "shares_at_the_fermi_level_percent": {"Ti 3d": 61, "Fe 3d": 20, "the rest": 18}, "states_at_the_fermi_level_per_eV_per_atom_of_its_element": {"Ti 3d": 0.71, "Fe 3d": 0.39}}, "ground_state": {"method": "r²SCAN", "program": "our DFT code", "energy_above_hull_meV_per_atom": 47, "magnetic_order": "ferromagnetic", "kind_of_order_is_decided_in_this_method": false}, "notes_on_the_results": {"notes": ["Within 1.5 eV of the Fermi level the density of states, per eV and atom and averaged over about 0.1 eV, is highest (2.09) at −1.30 eV. Within 1.5 eV of the Fermi level it is lowest (0.45) at +0.30 eV.", "The remaining notes are on the crystal's structure and ground state.", "The magnetic order is undecided, since the lowest states are too close to rank with confidence. DFT often gives a metal weak moments that the real one lacks, so this one's may not be real."]}, "run_times": {"this_property": ["Our DFT code, r²SCAN single point with density of states (8 atoms, 432 k-points, 2,904-point k-mesh for the density of states, spin-polarised): 42 s on 16 vCPUs (AMD EPYC)."]}}